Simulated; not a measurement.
{"formula": "Re3As7", "space_group": "Im-3m", "property": "phonon-limited electrical resistivity", "method": {"name": "Harmonic phonons and their coupling to the electrons by linear response in r²SCAN, without spin–orbit coupling, and then the Boltzmann equation, whose result our own script scales to the converged plasma energy", "program": "dft", "known_error": "In our tests it gave 0.35 to 1.6 times the measured resistivities of 37 compounds, and typically 0.85 times."}, "notes": ["The mesh of phonons stands for a supercell 15 Å wide. The electrons' smearing of 0.4 eV, with which the phonons were calculated, can hide a weak charge-density wave. For the sums over the Fermi surface, the phonons and their coupling were interpolated onto a much denser mesh.", "In our tests on 20 superconductors, λ in r²SCAN was typically 1.5 times the value inferred from experiment."], "caution": "Some of these results are doubtful; see the notes after them.", "structure": {"cell": {"a": 8.794}, "sites": [["Re", "12e", 0.3407, 0, 0], ["As", "12d", 0.25, 0, 0.5], ["As", "16f", 0.1659, 0.1659, 0.1659]], "relaxed_in": "r²SCAN", "starting_structure": "a measured one from the Crystallography Open Database"}, "values": {"resistivity_300K_microohm_cm": 440, "resistivity_rise_300K_percent_per_K": 0.36, "resistivity_77K_microohm_cm": 72, "resistivity_of_8nm_wire_along_best_of_three_axes_300K_microohm_cm": 480, "current_weighted_mean_free_path_300K_nm": 0.96, "drude_lifetime_300K_fs": 3.9, "electronic_thermal_conductivity_by_wiedemann_franz_300K_W_per_m_K": 1.7, "plasma_energy_eV": 1.7, "root_mean_square_fermi_speed_1e6_m_per_s": 0.16, "states_of_both_spins_at_fermi_level_per_eV_per_atom": 0.73, "electron_phonon_coupling_lambda": 1.31, "transport_electron_phonon_coupling": 1.27, "phonon_energy_below_which_half_of_the_transport_coupling_lies_meV": 14, "phonon_energy_below_which_half_of_the_resistivity_at_77K_lies_meV": 13}, "ground_state": {"method": "r²SCAN", "program": "dft", "energy_above_hull_meV_per_atom": 29, "magnetic_order": "none"}, "notes_on_the_results": {"notes": ["The density of states is averaged over much less than 0.1 eV, and a mean over that range differs from it.", "In μΩ cm, the resistivity is 1207 times the transport coupling, λ_tr, over the square of the plasma energy in eV, times 0.96 for how fully 300 K excites the phonons, and times 0.86 for the rest: the current favours the states that scatter least, and the bands change within kT of the Fermi level. The rise with temperature and the value at 77 K are by Ziman's formula, which at 77 K lay 10 to 80% above the full Boltzmann equation in our tests.", "The mean free path is so short that a real crystal's resistivity would begin to saturate, below the value given. The wire is a square one along an edge of the cubic cell, whose walls scatter every electron diffusely. Wires in other directions may differ: in our two tests on cubic metals, they gave up to 7% more in NiAl, and about twice as much in ReO₃.", "The mean free path isn't scaled to the converged plasma energy, and its convergence with the mesh for the Fermi surface wasn't checked. With an eighth of the points on the mesh for the Fermi surface, the resistivity comes out within 1%, and the wire's differs by 1%. The density of states on the mesh for the Fermi surface is 8% above the converged one, so λ is probably about as much too high. The figure that is given for the states at the Fermi level is the converged one, and not the mesh's. There were 2 runs, in which the phonons' mesh, the k-points and the Fermi surface's mesh stood for supercells of the following widths. At 15, 30 and 91 Å, the Fermi surface wasn't well resolved, and λ was 1.31. The run at 15, 30 and 122 Å gave this result. The phonons' own mesh wasn't refined.", "Its λ is over 1.3, and one so large is often overstated. In our test, three compounds with one got about two to four times the λ that measurements give. The resistivity rises with λ. The Fermi level lies on a narrow peak, where the density of states is 50% above its mean over about 0.2 eV either way. The smeared phonons don't feel that peak, and scattering would wash it out, so λ may be too high. Spin–orbit coupling is left out, which may matter with Re."]}, "run_times": {"this_property": ["r²SCAN single point, 2 runs (20 atoms): 10 s (3×3×3 k-mesh) and 39 s (7×7×7 k-mesh) on 4 vCPUs (Intel Xeon).", "r²SCAN relaxation (20 atoms, 5×5×5 k-mesh, 2 steps): 7 s on 16 vCPUs (Intel Xeon).", "r²SCAN DFPT electron–phonon coupling with its ground state, Boltzmann resistivity and Eliashberg equations, 2 runs (20 atoms, 4×4×4 k-mesh, 2×2×2 q-mesh): 19 min (12×12×12 fine k- and q-mesh) and 22 min (16×16×16 fine k- and q-mesh) on 60 vCPUs (Intel Xeon).", "Together these used 41 vCPU-hours."]}}